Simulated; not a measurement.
{"formula": "CePu2O4", "space_group": "Fd-3m", "property": "magnetic ground state among collinear orders", "method": {"name": "r²SCAN+U (U = 1 eV on Ce)", "program": "dft", "known_error": "On oxides and halides of Ce and uranium we have tested it on only two measured magnets, which are too few to give its error."}, "notes": ["The moments are spins alone, and a site's is that within a sphere whose radius is about 0.4 of its atom's shortest bond.", "The values with spin–orbit coupling rest on a further run, with no atom moved and the spins started along c. All the others leave it out. A small change in Ce's spin doesn't show that the coupling matters little.", "The polarisation is averaged over about 0.1 eV.", "A partly filled 5f shell has several states in r²SCAN, and a calculation can end in one that is up to 0.1 eV per atom above the lowest, with another gap and another ranking of the magnetic orders.", "The moments on plutonium are the spins alone, without the orbital moment, which opposes the spin and is usually as large or larger. The real moments on plutonium, and their order, may be quite different, or they may vanish. With five 5f electrons plutonium's real moment is about 1 μB at most, and with six it is zero, so a larger spin here doesn't mean a larger real moment.", "The fillings of the 5f orbitals in these states weren't compared, so some of the difference between them may not be a coupling of the spins."], "caution": "Some of these results are doubtful; see the notes after them.", "values": {"magnetic_order": "ferromagnetic", "kind_of_order_is_decided_in_this_method": true, "net_moment_μB_per_formula_unit": 11.97, "magnetisation_T": 1.12, "site_moments_μB": {"Ce": 1.09, "Pu": [4.58, 4.5], "O": -0.05}, "spin_polarisation_at_fermi_level_percent": 96, "with_spin_orbit": {"sizes_of_spin_moments_μB": {"Ce": 1.09, "Pu": 4.33}, "net_spin_moment_μB_per_formula_unit": 11.68}, "without_it_on_the_same_k_points": {"sizes_of_spin_moments_μB": {"Ce": 1.09, "Pu": 4.52}, "net_spin_moment_μB_per_formula_unit": 11.98}, "list_of_orders": [{"order": "parallel spins", "energy_meV_per_magnetic_atom": 0}, {"order": "spins opposed in 1/4 of the Pu–Pu pairs at 3.53 Å, half at 7.06 Å and none of the Ce–Ce pairs at 4.32 Å", "energy_meV_per_magnetic_atom": 33}, {"order": "spins opposed in half of the Pu–Pu pairs at 3.53 Å, none at 7.06 Å and none of the Ce–Ce pairs at 4.32 Å", "energy_meV_per_magnetic_atom": 42}, {"order": "Ce opposed to Pu (0.7 μB on Ce)", "energy_meV_per_magnetic_atom": 69}]}, "structure": {"origin_choice": 2, "cell": {"a": 9.989}, "sites": [["Ce", "8a", 0.125, 0.125, 0.125], ["Pu", "16d", 0.5, 0.5, 0.5], ["O", "32e", 0.2608, 0.2608, 0.2608]], "relaxed_in": "r²SCAN+U (U = 1 eV on Ce)", "starting_structure": "a calculated one from the Open Quantum Materials Database"}, "ground_state": {"method": "r²SCAN+U", "program": "dft", "energy_above_hull_meV_per_atom": 139}, "notes_on_the_results": {"notes": ["By their coarse meshes of k-points, the list's energies can be several meV off.", "This is the lowest state found from ten collinear starts. The list's distances and energies, per Ce or Pu atom, are from rougher runs with fewer k-points, on the structure relaxed from parallel spins. With the two compared states relaxed and with the full k-points, the best other state lies 56 meV per Ce or Pu atom higher. The list leaves out further states, from +53 up.", "An order of the f orbitals strains the crystal by up to 0.2% and shifts atoms by up to 0.03 Å, which is averaged out in the structure that is given. Before that averaging, Ce has 4 O (1 at 2.32 and 3 at 2.36 Å); 3/4 of Pu has 6 O (4 at 2.38 and 2 at 2.41 Å) and 1/4 has 6 O at 2.41 Å.", "The electrons with a U may settle in several states, and this is the lowest that a search found in this cell. The orbitals with a U have less symmetry than the starting structure, and the atoms were free to follow. The moment on Ce is the spin alone, without the orbital moment, which opposes the spin and is usually larger.", "It isn't a half-metal: the minority spin has a gap of 4.17 eV, but the Fermi level lies 0.23 eV above it. r²SCAN puts the filled 5f levels of plutonium too high and the empty ones too low, which can close a gap, and then makes its magnetic order and spin polarisation unreliable. Such salts are usually insulators, so the real crystal may well have a gap."]}}